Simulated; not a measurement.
{"formula": "MgMoO4", "space_group": "C2/m", "property": "band gap under pressure", "method": {"name": "r²SCAN, from cells of slightly less and more volume with the shape and atoms relaxed, at 0 K", "program": "dft", "known_error": "In our tests of r²SCAN on nine mostly stiff crystals without moments, the gap's dE/d ln V was on average 1.0 eV from the measured one and its dE/dP 7 meV per GPa, though a soft crystal's error per GPa can be many times that."}, "notes": ["The remaining notes are on the crystal's structure and ground state.", "In a wide-gap oxide of Ti, V, Nb, Ta, Mo or W, the gap in r²SCAN is typically 0 to 15% below the measured edge of absorption, by our tests."], "caution": "Some of these results are doubtful; see the notes after them.", "values": {"gap_slope_with_pressure_meV_per_GPa": -10.2, "gap_slope_with_log_volume_eV": 0.94, "least_direct_gap_slope_with_log_volume_eV": 0.62, "hydrostatic_bulk_modulus_GPa": 91.7}, "structure": {"cell": {"a": 10.289, "b": 9.277, "c": 7.041, "beta": 107.12}, "sites": [["Mg", "4g", 0, 0.1792, 0], ["Mg", "4i", 0.2009, 0, 0.3578], ["Mo", "4h", 0, 0.2497, 0.5], ["Mo", "4i", 0.2698, 0, 0.905], ["O", "4i", 0.1407, 0, 0.0392], ["O", "4i", 0.1996, 0, 0.6453], ["O", "8j", 0.0417, 0.1527, 0.3037], ["O", "8j", 0.1343, 0.3441, 0.0282], ["O", "8j", 0.1419, 0.3555, 0.6084]], "relaxed_in": "r²SCAN", "starting_structure": "a measured one from the Crystallography Open Database"}, "ground_state": {"method": "r²SCAN", "program": "dft", "energy_above_hull_meV_per_atom": 0, "band_gap_eV": 4.11, "magnetic_order": "none"}, "notes_on_the_results": {"notes": ["With 2% less and more volume (steps of 0.02 in ln V), and the shape and atoms relaxed, the pressure changes by +1.92 and −1.75 GPa, which is a bulk modulus of 91.7 GPa. Each 1% of volume changes a by 0.30%, b by 0.40% and c by 0.21%, and the angles too.", "The r²SCAN gap changes by −20 meV when squeezed and by +18 meV when stretched, so dE/d ln V is 0.94 eV and dE/dP is −10.2 meV per GPa.", "The least direct gap changes by −13 meV when squeezed and by +12 meV when stretched, so its dE/d ln V is 0.62 eV and its dE/dP is −6.8 meV per GPa.", "A slope of under 1 eV in the volume is within the method's error, so even its sign is unsure."]}, "run_times": {"this_property": ["r²SCAN relaxation in a fixed cell, 7 runs (24 atoms, 120 k-points): from 12 s (1 step) to 76 s (6 steps) on 16 vCPUs, summing to 5.5 min.", "r²SCAN single point with band energies, 3 runs (24 atoms, 36 k-points): from 6 s (bands at 46 k-points) to 14 s (bands at 42 k-points) on 16 vCPUs (AMD EPYC), summing to 27 s.", "Together these used 96 vCPU-minutes."]}}